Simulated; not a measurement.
{"formula": "Ti3MoN4", "space_group": "Pm-3m", "property": "vacancy", "of": {"defect": "Mo vacancy", "charge": 0}, "method": {"name": "r²SCAN supercell, relaxed in a fixed cell", "program": "dft", "known_error": "In 25 pure metals the vacancy's energy was 0.3 eV from the measured one on average and up to 1.1 eV off; no alloy or metallic compound was checked, and of magnetic compounds only two oxides, whose O vacancies were 0.3 and 0.9 eV too high."}, "notes": ["It is in a supercell of 72 atoms that repeats every 9.5 Å."], "caution": "Some of these results are doubtful; see the notes after them.", "values": {"formation_energy_with_its_atom_put_in_its_element_eV": -1.15, "the_same_with_no_atom_moved_eV": -0.16, "element_as": "bcc Mo (space group Im-3m)", "change_of_net_moment_muB": 0.0}, "structure": {"cell": {"a": 4.254}, "sites": [["Ti", "3c", 0, 0.5, 0.5], ["Mo", "1a", 0, 0, 0], ["N", "1b", 0.5, 0.5, 0.5], ["N", "3d", 0.5, 0, 0]], "relaxed_in": "r²SCAN", "starting_structure": "an ordered model of a disordered alloy, made by putting other elements into a structure from the Materials Project or the Crystallography Open Database and relaxing it with the learned potential PET-OMat"}, "ground_state": {"method": "r²SCAN", "program": "dft", "energy_above_hull_meV_per_atom": 95, "magnetic_order": "none"}, "notes_on_the_results": {"notes": ["Another defect let the crystal relax to a form that is 8 meV per atom lower, so the crystal may be unstable, though in a metal so small a gain may come from the sampling of k-points.", "Since its energy is below zero, the perfect crystal would give up some Mo to the element.", "Relaxing moves the nearest atoms: 6 N by 0.05 Å outwards on average.", "The vacancy is set against the supercell relaxed without it, which lies 0.06 eV under the undistorted crystal. A learned potential (PET-OMat) finds the crystal itself ready to distort, as DFT does, so DFT started from the undistorted crystal. Other minima weren't looked for, and one may be lower."]}, "run_times": {"this_property": ["The learned potential PET-OMat, relaxations of a supercell with a vacancy (71 atoms, 1 defect position): 15 s on 16 vCPUs (AMD EPYC).", "r²SCAN relaxation in a fixed cell, 2 runs (3×3×3 k-mesh): 28 s (71 atoms, 10 steps) and 35 s (72 atoms, 8 steps) on 16 vCPUs (AMD EPYC).", "r²SCAN single point, 6 runs: from 14 s (71 atoms, 3×3×3 k-mesh) to 66 s (72 atoms, 6×6×6 k-mesh) on 16 vCPUs (AMD EPYC), summing to 3.5 min.", "r²SCAN single point (8 atoms, 243 k-points): 14 s on 4 vCPUs (AMD EPYC).", "Together these used 78 vCPU-minutes.", "Its runs, timed or not, include those on the perfect crystal, but not any shared ones behind its element's energy."]}}